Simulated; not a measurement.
{"formula": "K2TlAl3F12", "space_group": "R-3m", "property": "effective masses", "method": {"name": "r²SCAN without spin–orbit coupling or phonons, as the bare bands' conductivity masses, averaged over each edge's carriers at 300 K", "program": "The DFT code and BoltzTraP2 26.3.1"}, "notes": ["A carrier's mass is the harmonic mean over directions.", "The distance to the next band is the least at one k-point, among the states within 0.1 eV of the edge.", "Spin–orbit coupling on its heavy atoms can change the masses markedly.", "Coordinates of k are in the reciprocal axes of the conventional cell.", "The remaining notes are on the crystal's structure and ground state.", "Without spin–orbit coupling, the gap in r²SCAN of a halide of Tl or Pb is typically about 10% too narrow.", "With spin–orbit coupling a gap in r²SCAN is usually too narrow, so it needn't be nearer the real one than the gap without."], "caution": "Some of these results are doubtful; see the notes after them.", "structure": {"cell": {"a": 7.029, "c": 18.121}, "sites": [["K", "6c", 0, 0, 0.3718], ["Tl", "3a", 0, 0, 0], ["Al", "9d", 0.5, 0, 0.5], ["F", "18h", 0.1255, 0.8745, 0.1521], ["F", "18h", 0.1393, 0.8607, 0.7385]], "relaxed_in": "r²SCAN", "starting_structure": "a calculated one from the Alexandria database"}, "values": {"electron_mass_mₑ": 1.8, "electron_masses_by_direction_mₑ": {"in the ab plane": 1.6, "along c": 2.8}, "electron_density_of_states_mass_mₑ": 2.2, "effective_density_of_conduction_states_at_300_K_per_cm3": 8.3e+19, "conduction_bottom_at": "zone-boundary point k = (0, 0, 1.5)", "distance_to_the_next_conduction_band_eV": 0.59, "hole_mass_mₑ": 7.2, "hole_masses_by_direction_mₑ": {"in the ab plane": 6.0, "along c": 12}, "hole_density_of_states_mass_mₑ": 16, "effective_density_of_valence_states_at_300_K_per_cm3": 1.7e+21, "valence_top_at": "zone-boundary point k = (0, 0.5, 1)", "distance_to_the_next_valence_band_eV": 1.96}, "ground_state": {"method": "r²SCAN", "program": "dft", "energy_above_hull_meV_per_atom": 34, "magnetic_order": "none"}, "notes_on_the_results": {"on_the_method": {"known_error": "We have no test on bands as narrow as its holes', whose masses depend strongly on the functional, and whose real carriers often hop as small polarons."}}, "run_times": {"this_property": ["r²SCAN single point with band energies, 2 runs (18 atoms, 50 k-points): 9 s (bands at 1 k-point) and 17 s (bands at 32 k-points) on 4 vCPUs (Intel Xeon).", "r²SCAN single point with band energies, 4 runs (18 atoms, 50 k-points): from 7 s (bands at 106 k-points) to 31 s (bands at 195 k-points) on 16 vCPUs, summing to 78 s.", "BoltzTraP2, band interpolation and Boltzmann transport (18 atoms, 3 bands, 293 irreducible k-points): 3 s on 4 vCPUs (AMD EPYC).", "Together these used 23 vCPU-minutes."]}}